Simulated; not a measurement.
{"molecule": "Cu(acac)(CO)", "what": "The cross section and rate for the ionisation of (acetylacetonato)(carbonyl)copper by electrons, with its polarisability, in the gas", "formula": "C6H7CuO3", "ligands": {"acac": "acetylacetonato", "CO": "carbonyl"}, "about": "Each species is calculated as one molecule in vacuum, in its lowest form found. Molecules are chosen to fill series, and some have never been made.", "series": ["The ions of M(acac)(CO), in the gas", "The ions of Cu(CO)X, in the gas", "The ions of Cu(acac)L (L neutral), in the gas"], "method": {"structure": "The lowest form found of the neutral, a singlet, from starts that the learned potential OrbMol-v2 proposed. It was relaxed in ωB97X-D3(BJ), in PySCF.", "cross_section": "The binary-encounter-Bethe (BEB) model of Kim and Rudd (Phys. Rev. A 50, 3954), a formula with no fitted constant, on the binding and kinetic energies of Hartree–Fock orbitals from PySCF 2.15.1. Those are in def2-TZVP. The level with the largest share (99%) of the orbital that ωB97X-D3(BJ)'s ion lacks is moved to ωB97M-V's vertical ionisation energy, as is any that lies above that, and the others keep Hartree–Fock's energies, which are often too deep. The rates depend strongly on those levels, so they're rougher than the peak. It's the total over all the ions that a collision gives, but leaves out excitation followed by autoionisation. Orbitals of like energies are listed together. Atoms beyond Ne have that basis uncontracted, and SBKJC core potentials, after Huo and Kim (Chem. Phys. Lett. 319, 576). Ionisation from those cores is left out.", "on_G₀W₀'s_levels": "The same sum, on ωB97X-D3(BJ)'s orbitals in that basis, with their binding energies from PySCF's G₀W₀ (density-fitted, by analytic continuation), and with no level moved. Each estimates a band of the photoelectron spectrum, without spin–orbit coupling, though beyond about 20 eV a real band often breaks up into satellites. Levels that DFT puts deeper than 40 eV only keep DFT's energies, and are marked so. A level's make-up is Löwdin's, in the free atoms' orbitals.", "dipole_and_polarisability": "ωB97M-V without its VV10 term, in PySCF, with all electrons in x2c-TZVPPall and diffuse functions. The polarisability is the electronic part alone, from the dipole in small static fields."}, "checks_against_measurements": ["On 1 measured peak cross section of a transition metal's compound, BEB on Hartree–Fock's levels is off by 0.30 Å² (2.0%), but that is too few to judge. BEB on G₀W₀'s levels is off by 9.7%.", "The rates, and the cross sections away from the peak, aren't checked.", "On 23 measured first photoelectron bands of transition metals' compounds (mostly closed shells), G₀W₀ is off by a mean of 0.25 eV (2.6%) and at most 0.7 eV, which passes the limit of 5% that was set beforehand. Their deeper levels aren't checked.", "On 16 measured polarisabilities (of hydrides, halides, three metallocenes and OsO4), ωB97M-V is off by a mean of 0.31 Å³ (3.6%), which passes the limit of 6% that was set beforehand, as do its trends. It had no case like this one, so this counts as unchecked."], "doubts": ["Some of these results are doubtful; see the notes after them."], "vertical_ionisation_energy_eV": {"ωB97M-V": 8.27, "PBE0-D3(BJ)": 8.26, "r²SCAN-D4": 8.0, "B2GP-PLYP-D3(BJ)": 8.44}, "Hartree–Fock_orbitals_[binding_eV,kinetic_eV,electrons]": [[8.6, 38.9, 2, "moved to the ionisation energy"], [10.2, 109.9, 2], [12.0, 114.7, 2], [12.7, 113.8, 2], [12.8, 169.5, 2], [13.2, 160.9, 4], [13.6, 214.6, 2], [14.2, 115.6, 2], [14.3, 187.2, 2], [14.6, 53.4, 2], [15.0, 37.3, 2], [15.1, 65.0, 2], [15.8, 36.3, 2], [15.9, 48.6, 2], [16.3, 33.9, 2], [17.5, 36.9, 2], [18.2, 57.1, 6], [18.7, 78.5, 2], [19.6, 55.4, 2], [21.5, 47.2, 2], [22.8, 71.2, 2], [25.6, 37.7, 2], [27.1, 39.9, 2], [28.4, 44.3, 2], [36.8, 70.0, 4], [42.1, 78.3, 2], [92.4, 137.4, 6], [141.1, 72.2, 2], [306.9, 436.0, 12], [560.0, 794.4, 6]], "BEB_cross_section_Å²": {"10 eV": 0.322, "12 eV": 0.781, "15 eV": 1.76, "20 eV": 4.68, "30 eV": 10.1, "50 eV": 15.7, "70 eV": 17.7, "100 eV": 18.3, "200 eV": 16.0, "500 eV": 10.3, "1000 eV": 6.54}, "its_peak": {"eV": 96, "Å²": 18.3}, "BEB_rate_coefficient_for_Maxwellian_electrons_m³_per_s": {"kT = 2 eV": {"value": 4.4e-16, "with_the_methods'_highest_and_lowest_ionisation_energies": [4e-16, 5e-16]}, "kT = 3 eV": {"value": 3e-15, "with_the_methods'_highest_and_lowest_ionisation_energies": [2.8e-15, 3.2e-15]}, "kT = 5 eV": {"value": 1.9e-14, "with_the_methods'_highest_and_lowest_ionisation_energies": [1.8e-14, 1.9e-14]}, "kT = 10 eV": {"value": 1e-13, "with_the_methods'_highest_and_lowest_ionisation_energies": [1e-13, 1e-13]}}, "on_G₀W₀'s_levels": {"G₀W₀_levels_[binding_eV,kinetic_eV,electrons,make-up]": [[8.4, 46.0, 2, "59% C 2p, 36% O 2p"], [8.5, 123.5, 2, "54% O 2p, 26% Cu 3d"], [9.6, 197.1, 2, "62% Cu 3d, 20% O 2p"], [10.1, 227.4, 2, "80% Cu 3d"], [10.2, 198.8, 2, "68% Cu 3d, 20% O 2p"], [10.4, 228.4, 2, "85% Cu 3d"], [10.8, 160.7, 2, "53% Cu 3d, 22% C 2p"], [10.9, 143.1, 2, "43% Cu 3d, 36% O 2p"], [12.3, 82.7, 2, "46% O 2p, 23% C 2p"], [12.9, 51.2, 2, "40% C 2p, 31% O 2p"], [13.5, 43.2, 2, "53% C 2p, 30% H 1s"], [13.7, 49.8, 2, "47% C 2p, 22% H 1s"], [14.2, 33.3, 2, "53% C 2p, 34% H 1s"], [14.3, 47.2, 2, "49% C 2p, 37% O 2p"], [14.9, 31.9, 4, "59% C 2p"], [15.9, 37.3, 2, "57% C 2p"], [16.2, 55.1, 2, "43% O 2p, 37% C 2p"], [16.4, 68.7, 2, "26% C 2p, 23% O 2p"], [16.9, 57.0, 4, "66% O 2p, 29% C 2p"], [17.5, 54.7, 2, "43% O 2p"], [19.0, 47.4, 2, "41% C 2p, 27% C 2s"], [19.9, 70.2, 2, "50% O 2p, 22% C 2s"], [22.4, 38.7, 2, "44% C 2s, 30% C 2p"], [23.7, 41.0, 2, "48% C 2s, 22% C 2p"], [24.4, 45.2, 2, "54% C 2s, 22% C 2p"], [31.1, 70.6, 4, "57% O 2s"], [36.0, 79.4, 2, "58% O 2s"], [79.6, 137.3, 6, "100% Cu 3p", "DFT's"], [123.4, 72.0, 2, "99% Cu 3s", "DFT's"], [280.8, 435.4, 12, "99% C 1s", "DFT's"], [523.7, 793.8, 6, "100% O 1s", "DFT's"]], "BEB_cross_section_Å²": {"10 eV": 0.37, "12 eV": 1.14, "15 eV": 2.77, "20 eV": 6.87, "30 eV": 13.5, "50 eV": 19.7, "70 eV": 21.7, "100 eV": 22.1, "200 eV": 19.0, "500 eV": 12.1, "1000 eV": 7.65}, "its_peak": {"eV": 90, "Å²": 22.2}, "BEB_rate_coefficient_for_Maxwellian_electrons_m³_per_s": {"kT = 2 eV": 6.1e-16, "kT = 3 eV": 4.3e-15, "kT = 5 eV": 2.6e-14, "kT = 10 eV": 1.4e-13}, "agreement": "Its first level, at 8.40 eV, is 2% above ωB97M-V's vertical ionisation energy. Its peak is 21% above that on Hartree–Fock's levels, and its rate at kT = 3 eV is 44% above theirs."}, "in_ωB97M-V": {"dipole_moment_D": 0.52, "mean_polarisability_Å³": 16.3}, "atoms_in_ωB97X-D3(BJ)_Å": "Cu 0.000 0.000 0.000; C 3.067 1.749 2.316; C 1.863 0.913 1.941; O 1.518 0.984 0.719; C 1.232 0.143 2.938; C 0.106 -0.686 2.755; C -0.443 -1.444 3.943; O -0.518 -0.870 1.663; H 2.856 2.804 2.081; H 3.922 1.442 1.693; H 3.336 1.657 3.377; H 1.653 0.192 3.943; H -1.494 -1.153 4.097; H 0.125 -1.263 4.865; H -0.435 -2.521 3.713; C -0.708 -0.085 -1.672; O -1.150 -0.141 -2.714", "notes_on_the_results": {"doubts": ["In r²SCAN-D4, Cu(acac)(CO)⁺ at the neutral's structure slid away from the electronic state that it started in."]}, "run_times": ["ωB97X-D3(BJ) relaxations of a neutral species, with its vibrations, and its single points in four functionals and with spin–orbit coupling, and its ions at that structure, its Hartree–Fock orbitals and its dipole in small fields, in PySCF (17 atoms): 1,532 s on 8 vCPUs (AMD EPYC).", "ωB97X-D3(BJ) single points of a neutral and its cation, with the neutral's Hartree–Fock orbitals and G0W0 levels, in PySCF (17 atoms): 276 s on 8 vCPUs (Intel Xeon)."]}